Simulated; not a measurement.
{"formula": "CaSbF5", "space_group": "P2_1/c", "property": "band gap under pressure", "method": {"name": "r²SCAN, from cells of slightly less and more volume with the shape and atoms relaxed, at 0 K", "program": "dft", "known_error": "In our tests of r²SCAN on nine mostly stiff crystals without moments, the gap's dE/d ln V was on average 1.0 eV from the measured one and its dE/dP 7 meV per GPa, though a soft crystal's error per GPa can be many times that."}, "notes": ["The slopes leave out spin–orbit coupling, which can change them.", "The remaining notes are on the crystal's structure and ground state.", "The gap of a halide in r²SCAN is typically 25 to 35% too narrow, by our tests."], "caution": "The crystal's structure or ground state is in some doubt; see the notes after the results.", "structure": {"cell": {"a": 5.989, "b": 10.875, "c": 8.046, "beta": 129.18}, "sites": [["Ca", "4e", -0.0061, 0.0123, 0.2477], ["Sb", "4e", 0.4365, 0.748, 0.6577], ["F", "4e", 0.1459, 0.5989, 0.0607], ["F", "4e", 0.1655, 0.5922, 0.5933], ["F", "4e", 0.1413, 0.7335, 0.3415], ["F", "4e", 0.3889, 0.1156, 0.918], ["F", "4e", 0.4071, 0.1232, 0.4379]], "relaxed_in": "r²SCAN", "starting_structure": "a calculated one from the Alexandria database"}, "values": {"gap_slope_with_pressure_meV_per_GPa": null, "gap_slope_with_log_volume_eV": null, "least_direct_gap_slope_with_log_volume_eV": null, "hydrostatic_bulk_modulus_GPa": null}, "ground_state": {"method": "r²SCAN", "program": "dft", "energy_above_hull_meV_per_atom": 14, "band_gap_eV": 4.9, "band_gap_with_spin_orbit_eV": 4.86, "magnetic_order": "none"}, "notes_on_the_results": {"notes": ["Under pressure the stress doesn't follow the strain smoothly, as happens near a transition, so the numbers that follow may be far off, and don't count as results. With 2% less and more volume (steps of 0.02 in ln V), and the shape and atoms relaxed, the pressure changes by −0.15 and −0.58 GPa, which is a bulk modulus of 10.7 GPa. Each 1% of volume changes a by 0.58%, b by −0.55% and c by −0.23%, and the angles too. The r²SCAN gap changes by +163 meV when squeezed and by −103 meV when stretched. Those make no single slope. The squeezed side alone gives a dE/d ln V of −8.17 eV and the stretched side −5.14, and neither counts as a result. The least direct gap changes by +161 meV when squeezed and by −97 meV when stretched. Those make no single slope. The squeezed side alone gives a dE/d ln V of −8.04 eV and the stretched side −4.85, and neither counts as a result.", "The remaining notes are on the crystal's structure and ground state.", "The crystal's relaxation moved far from the starting structure.", "Started from a learned potential's guess instead, DFT relaxes the crystal into another form, with space group Cmcm and 13.82 Å³ per atom, which is 3 meV per atom lower."]}, "run_times": {"this_property": ["r²SCAN relaxation in a fixed cell, 7 runs (28 atoms, 96 k-points): from 23 s (2 steps) to 53 s (4 steps) on 16 vCPUs (Intel Xeon), summing to 4.8 min.", "r²SCAN single point with band energies, 3 runs (28 atoms, 36 k-points, bands at 36 k-points): 9 to 17 s each on 16 vCPUs, summing to 35 s.", "Together these used 86 vCPU-minutes."]}}